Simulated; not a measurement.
{"formula": "InAl2N3", "space_group": "Cc", "property": "Raman spectrum", "method": {"name": "harmonic modes at Γ, from force constants, Born charges and Raman tensors by perturbation theory in r²SCAN, with Placzek's formula for a powder's areas at 532 nm and 300 K, off resonance", "program": "The DFT code, with our own scripts for the modes, their symmetries and their areas", "known_error": "In our tests on 40 insulators, half of 110 measured Raman lines were met within 1.4%, and nine in ten within 7%; the line of largest area was the one that is measured strongest in 8 of 10 crystals (whose spectra we took from memory), and no efficiency was set against a measured one."}, "notes": ["Strongest means of largest area. Widths aren't calculated, and a narrow line may stand taller.", "Only a few kinds of bond are examined in naming a mode's motion, so it may also stretch others.", "The remaining notes are on the crystal's structure and ground state.", "The gap in r²SCAN is typically 20 to 30% too narrow, by our tests."], "caution": "Some of these results are doubtful; see the notes after them.", "structure": {"cell": {"a": 5.59, "b": 9.73, "c": 5.554, "beta": 108.9}, "sites": [["In", "4a", 0, 0.0875, 0], ["Al", "4a", 0.0003, 0.4175, 0.9971], ["Al", "4a", 0.4979, 0.2444, 0.9965], ["N", "4a", 0.3524, 0.3987, 0.0962], ["N", "4a", 0.3589, 0.2309, 0.6312], ["N", "4a", 0.407, 0.0811, 0.1343]], "relaxed_in": "r²SCAN", "starting_structure": "a calculated one from the Alexandria database"}, "values": {"lines_allowed_by_symmetry": 33, "strongest_line_cm-1": 574, "strongest_line_percent_of_area": 23, "strongest_line_efficiency_1e-9_per_cm_per_sr": 120, "total_efficiency_1e-9_per_cm_per_sr": 520, "lines": [{"frequency_cm-1": 121, "symmetry": "A″", "area_percent_of_strongest": "<1", "kinetic_energy_and_motion": "In 86%"}, {"frequency_cm-1": 135, "symmetry": "A′", "area_percent_of_strongest": 2, "kinetic_energy_and_motion": "In 82%"}, {"frequency_cm-1": 159, "symmetry": "A″", "area_percent_of_strongest": 2, "kinetic_energy_and_motion": "In 86%"}, {"frequency_cm-1": 191, "symmetry": "A′", "area_percent_of_strongest": 8, "kinetic_energy_and_motion": "Al 41%, In 40%, N 19%"}, {"frequency_cm-1": 239, "symmetry": "A′", "area_percent_of_strongest": "<1", "kinetic_energy_and_motion": "Al 47%, In 34%, N 20%"}, {"frequency_cm-1": 244, "symmetry": "A″", "area_percent_of_strongest": "<1", "kinetic_energy_and_motion": "In 41%, Al 40%, N 19%"}, {"frequency_cm-1": 291, "symmetry": "A″", "area_percent_of_strongest": 2, "kinetic_energy_and_motion": "Al 69%, N 24%"}, {"frequency_cm-1": 311, "symmetry": "A′", "area_percent_of_strongest": 4, "kinetic_energy_and_motion": "Al 64%, N 23%"}, {"frequency_cm-1": 354, "symmetry": "A′", "area_percent_of_strongest": 4, "kinetic_energy_and_motion": "Al 71%, N 20%"}, {"frequency_cm-1": 355, "symmetry": "A″", "area_percent_of_strongest": "<1", "kinetic_energy_and_motion": "Al 75%, N 19%"}, {"frequency_cm-1": 428, "symmetry": "A′", "area_percent_of_strongest": 35, "kinetic_energy_and_motion": "Al 76%, N 20%"}, {"frequency_cm-1": 442, "symmetry": "A″", "area_percent_of_strongest": 1, "kinetic_energy_and_motion": "Al 78%, N 16%"}, {"frequency_cm-1": 452, "symmetry": "A′", "area_percent_of_strongest": 9, "kinetic_energy_and_motion": "Al 84%"}, {"frequency_cm-1": 458, "symmetry": "A″", "area_percent_of_strongest": "<1", "kinetic_energy_and_motion": "Al 81%"}, {"frequency_cm-1": 504, "symmetry": "A″", "area_percent_of_strongest": 3, "kinetic_energy_and_motion": "Al 78%, N 18%"}, {"frequency_cm-1": 534, "symmetry": "A′", "area_percent_of_strongest": 45, "kinetic_energy_and_motion": "N 91%"}, {"frequency_cm-1": 553, "symmetry": "A″", "area_percent_of_strongest": 7, "kinetic_energy_and_motion": "N 70%, Al 28%"}, {"frequency_cm-1": 570, "symmetry": "A″", "area_percent_of_strongest": 23, "kinetic_energy_and_motion": "N 84%"}, {"frequency_cm-1": 574, "symmetry": "A′", "area_percent_of_strongest": 100, "kinetic_energy_and_motion": "N 85%"}, {"frequency_cm-1": 575, "symmetry": "A″", "area_percent_of_strongest": 11, "kinetic_energy_and_motion": "N 88%"}, {"frequency_cm-1": 590, "symmetry": "A′", "area_percent_of_strongest": 32, "kinetic_energy_and_motion": "N 77%, Al 22%"}, {"frequency_cm-1": 606, "symmetry": "A′", "area_percent_of_strongest": 22, "kinetic_energy_and_motion": "N 68%, Al 32%; stretches Al–N"}, {"frequency_cm-1": 622, "symmetry": "A″", "area_percent_of_strongest": 7, "kinetic_energy_and_motion": "N 81%, Al 19%; stretches Al–N"}, {"frequency_cm-1": 628, "symmetry": "A″", "area_percent_of_strongest": 10, "kinetic_energy_and_motion": "N 72%, Al 27%; stretches Al–N"}, {"frequency_cm-1": 634, "symmetry": "A′", "area_percent_of_strongest": 41, "kinetic_energy_and_motion": "N 78%, Al 22%; stretches Al–N"}, {"frequency_cm-1": 647, "symmetry": "A′", "area_percent_of_strongest": 49, "kinetic_energy_and_motion": "N 76%, Al 24%; stretches Al–N"}, {"frequency_cm-1": 668, "symmetry": "A′", "area_percent_of_strongest": 6, "kinetic_energy_and_motion": "N 87%; stretches Al–N"}, {"frequency_cm-1": 671, "symmetry": "A″", "area_percent_of_strongest": 5, "kinetic_energy_and_motion": "N 88%; stretches Al–N"}, {"frequency_cm-1": 682, "symmetry": "A″", "area_percent_of_strongest": "<1", "kinetic_energy_and_motion": "N 95%; stretches Al–N"}, {"frequency_cm-1": 687, "symmetry": "A′", "area_percent_of_strongest": 3, "kinetic_energy_and_motion": "N 88%; stretches Al–N"}, {"frequency_cm-1": 692, "symmetry": "A″", "area_percent_of_strongest": "<1", "kinetic_energy_and_motion": "N 93%; stretches Al–N"}, {"frequency_cm-1": 734, "symmetry": "A″", "area_percent_of_strongest": 2, "kinetic_energy_and_motion": "N 83%, Al 16%; stretches Al–N"}, {"frequency_cm-1": 737, "symmetry": "A′", "area_percent_of_strongest": 2, "kinetic_energy_and_motion": "N 85%, Al 15%; stretches Al–N"}], "optical_modes_by_where_symmetry_allows_them": {"Raman and infrared": "16A′ + 17A″"}, "mean_electronic_permittivity": 5.11}, "ground_state": {"method": "r²SCAN", "program": "dft", "energy_above_hull_meV_per_atom": 50, "magnetic_order": "none"}, "notes_on_the_results": {"notes": ["In the vibration at 574 cm⁻¹, with the largest move of an atom taken as 0.1 Å, the first-order changes of length include −0.04 to +0.06 Å for Al–N (1.87 to 1.93 Å long, and changing most at 1.91) and −0.10 to +0.03 Å for In–N (2.13 to 2.16 Å long, and changing most at 2.16).", "For the three strongest lines, the sites with at least 15% of the kinetic energy are: N2 (63%) in the A′ line at 574 cm⁻¹; N3 (53%) and N1 (21%) in the A′ line at 647 cm⁻¹; N1 (74%) in the A′ line at 534 cm⁻¹. An element's sites are numbered in the structure's order.", "With a least direct gap of only 2.53 eV in r²SCAN, the Raman strengths are rough, and in our test a gap of 1.2 eV gave ZnO the wrong strongest line. They grow fast as a gap narrows, so any error in the gap shows in them, and a laser of 2.33 eV that is near the real gap, or above it, gives other strengths, by resonance.", "Polar modes are given at their transverse frequencies, with only the Raman area that is scattered within about 15 cm⁻¹ of those. Their longitudinal and oblique waves scatter at other frequencies, up to 834 cm⁻¹, and are left out of the lines, the total and the shares.", "A separate calculation of its harmonic spectrum, by frozen waves, found no imaginary mode at its own wavevectors.", "The remaining notes are on the crystal's structure and ground state.", "Another structure of this formula, one from the Materials Project in space group Cmc2_1, lies 42 meV per atom below the crystal."]}, "run_times": {"this_property": ["r²SCAN DFPT Γ-point phonons, permittivity and Born charges with their ground state (12 atoms, 5×5×5 k-mesh, further k-points of its own for the field's response): 32 s on 16 vCPUs (AMD EPYC).", "r²SCAN DFPT Raman tensors and χ⁽²⁾ with their ground state (12 atoms, 4×4×4 k-mesh, 6×6×6 k-mesh for the density and further k-points of its own for the field's response): 2.3 min on 16 vCPUs (AMD EPYC).", "Together these used 46 vCPU-minutes."]}}